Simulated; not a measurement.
{"title": "A matched pair for the selective deposition of HfO₂: HfCp₂Me₂, with no inhibitor, on H-terminated Si and on SiO₂", "precursor": "HfCp₂Me₂ [bis(cyclopentadienyl)dimethylhafnium]", "series": ["Selective deposition: HfCp₂Me₂ [bis(cyclopentadienyl)dimethylhafnium], with no inhibitor, on two surfaces. The first is each member in turn, and the second is amorphous SiO₂ with 4.1 OH per nm²", "Selective deposition: each precursor, with no inhibitor, on two surfaces. The first is Si(100)-(2×1), with one H on each dimer atom, and the second is amorphous SiO₂ with 4.1 OH per nm²"], "method": "Plane-wave PAW DFT, on periodic slabs. Learned potentials quenched any glass and proposed the poses and paths, and r²SCAN+rVV10 refined the lowest, so it gives the structures, bond lengths and charges. The other functionals' energies are single points on those structures, with hybrids only where the slab has a gap. A lower pose or path may exist, and only a few sorts of first reaction were searched.", "known_errors": "Such calculations failed our test of whether they predict a measured selectivity. A kinetic rule, which we fixed beforehand, turned their energies into a call of growth on one surface, on the other, or with no selectivity. It was right for 22 of 50 published cases (44%), where always saying “no selectivity” is right for 25. Of the 25 selective cases it got 6 and had 3 backwards, and it called 9 of the other 25 selective. Where all the functionals agreed it was right for 19 of 38. On 24 further cases it got 11, as does that same guess. This tests the slabs, the energies and that rule together, and says nothing of any one energy's accuracy. The simpler comparisons of rates that are given here weren't tested themselves, and neither they nor the methods' agreement should be read as a forecast of whether or where a film grows. Each surface is one small, ideal patch, which is taken to stay as it is. A rate is that of the most reactive site that was found, however scarce, so a face with few such sites can seem as reactive as one with many. Steps, grain boundaries, dirt, later reactions, the precursor's decomposition in the gas and the growth of nuclei are left out, so a ratio of first steps' rates isn't a film's selectivity. This method's transition states missed our check against measurements: r²SCAN+rVV10 put 18 of 19, mostly of small molecules on silicon and metals, lower against the gas than experiments do, and was off by 0.38 eV on average (76% of their mean size, or 3.7 decades in a rate at 250 °C), and rev-vdW-DF2 by 0.30 eV (59%). A second check judged r²SCAN+rVV10's mean errors by pass marks that we fixed beforehand. Its measurements are mostly of small molecules, and its desorptions mostly of weakly bound ones, near 200 K. The 55 free-energy barriers to desorption from metals were 22% off, mostly too high, which passes, but is no better than guessing one value for all (rev-vdW-DF2 was 30% off, mostly too low, and misses). Without Au and Ag r²SCAN+rVV10's error is 32%, which would miss. The 31 on bare oxides and graphite were 18% off, which passes (rev-vdW-DF2 was 29% off, and misses). The 20 prefactors of desorption were 1.5 decades off, mostly too high, which only just passes, but is no better than guessing one value for all. The 16 free-energy barriers to a first reaction on metals were 26% off, mostly too low, which misses (rev-vdW-DF2 was 26% off, mostly too low, and misses). The 14 free-energy barriers to a layer's decomposition on metals were 51% off, mostly too high, which misses, and is no better than guessing one value for all (rev-vdW-DF2 was 50% off, and misses). The worst was four times too high, in a perfect layer that left its fragments no free site, and 3 more layers gave no value. The 10 chances that a precursor reacts at a collision were 4.2 decades off, too high in 8, which misses, and is no better than guessing one value for all (rev-vdW-DF2 was 4.0 decades off, too high in 8, and misses). About half of those references are our estimates from the dose that saturates a face, whereas the calculation is for its best site. The 12 chances that H₂ or CH₄ reacts at a collision with a metal were 1.6 decades off, too high in 12, which passes (rev-vdW-DF2 was 1.0 decades off, too high in 10, and passes). The 43 full layers' densities were 27% off, which misses. On metals the outcome was right for 42 of 43 molecules that react on heating, and 18 of 27 that leave whole, which misses. Another 5 of its slowest cases hadn't ended. No rate was checked for a precursor of Mo, Ru or Hf, on a native oxide, or for any precursor on a layer. Our H-terminated Si(100) is taken to keep all its H, but a dimer's loss of H₂ costs only 2.2 eV on average in r²SCAN+rVV10. So a hot face has some bare dimers, whose reactions are left out, and can outweigh those that are given. The SiO₂ slab isn't in its lowest form. The values here count from the slab as it was prepared, unless they say otherwise.", "definitions": "Energies are electronic ones, in eV, with no zero-point term. A binding energy, a top and a reaction energy count from the surface and the molecule apart, and are negative where they lie lower. A reaction's top is its highest saddle, or what stands in for one, and its products may lie higher still. Its barrier is that top above the whole molecule's bound state, as it's given. No barrier was searched between that state and the gas or a path's start, so the desorption barrier is taken as the binding's size. A reaction's values are those of the site where its path was followed, and its product may lie lower at another. A table of the fastest reaction's rates takes each method's own fastest at each temperature. A star marks what is bound to the surface, and ·H a molecule or ligand that has taken up a hydrogen.", "rates": {"about": "Rates are by transition-state theory, from each named method's energies on r²SCAN+rVV10's structures, with a value for each temperature. The spread is the range of the methods' logarithms. rev-vdW-DF2 and optB88-vdW are close kin, so their agreement shows little. Gases are ideal, with their translation, rigid rotation, symmetry number and spin. Calculated vibrations are r²SCAN+rVV10's harmonic ones, of the whole molecule and of the surface's light atoms that it engages. A small imaginary one counts as real, and any under 50 cm⁻¹ is raised to that. Estimated vibrations come from a rule of ours, which turns a gas's rigid motions into soft vibrations and is fitted to calculated ones, so their prefactors are only typical ones. On 919 calculated states, most of them outside that fit, it misses the free energy's thermal part by 12% on average (about 13-fold in a rate at 280 °C), and by far more with bulky ligands, so it's shifted to match a like calculated state where there is one. Every site is taken to cover 0.2 nm², to match the calculated one, to ignore its neighbours and to trap each molecule that strikes it while it's empty. Desorption follows from that by detailed balance. “At once” marks a constant over kT/h, about 10¹³ s⁻¹, where this theory fails and no spread is given. A reaction's rate is how fast an unreacted site is converted for good, if that were its only reaction. A product can fall back until its by-product leaves, or until a further step uses it up, which is assumed to take a second. Only the time that a site spends unreacted is counted, so a rate can exceed that step's. The rate includes the wait for a molecule, so it can't exceed the collisions, and methods that all reach that limit may still differ on the barrier. Tunnelling, other conformers and a weakly bound molecule's free gliding are left out, so the spread isn't the whole error. These are single steps on an ideal face, and not rates of growth.", "celsius": [150, 250, 350], "pressures_Pa": {"precursor": 10}}, "surfaces": {"H-terminated Si": {"is": "Si(100)-(2×1), with one H on each dimer atom", "note": "This is the flat monohydride, whereas a wafer that was last cleaned in HF is rougher and richer in H.", "slab's_band_edges_from_the_vacuum_eV": {"r²SCAN+rVV10": {"highest_filled": -5.24, "lowest_empty": -3.56}, "HSE06-D3(BJ)": {"highest_filled": -5.49, "lowest_empty": -3.37}}}, "SiO₂": {"is": "amorphous SiO₂ with 4.1 OH per nm²", "note": "This is one patch of 1.5 nm² of one glass, whose sites differ from each other and from other patches'. It has strained small rings, and hollows about 5 Å deep.", "slab's_band_edges_from_the_vacuum_eV": {"r²SCAN+rVV10": {"highest_filled": -8.15, "lowest_empty": -1.93}, "HSE06-D3(BJ)": {"highest_filled": -9.09, "lowest_empty": -1.75}}}}, "precursor_on_the_clean_surfaces": {"H-terminated Si": {"cell": "1.18 nm², 80 atoms before the gas, 2×2 k-points and 510 eV", "whole_molecule": {"held_by": "no bond or hydrogen bond, going by distances", "shortest_distances_Å": {"its Hf to the face's H": 3.29}, "binding_energy_eV": {"r²SCAN+rVV10": -0.52, "rev-vdW-DF2": -0.51, "optB88-vdW": -0.71, "HSE06-D3(BJ)": -0.69, "ωB97M-V": -0.68, "spread": "0.20 eV (38%)"}, "vibrations": "calculated", "desorption": {"log10_rate_constant_per_second": {"r²SCAN+rVV10": [12.4, "at once", "at once"], "rev-vdW-DF2": [12.6, "at once", "at once"], "optB88-vdW": [10.2, 11.6, 12.5], "HSE06-D3(BJ)": [10.5, 11.8, 12.7], "ωB97M-V": [10.5, 11.9, 12.8], "spread": [2.4, null, null]}}}, "fastest_reaction_by_r²SCAN+rVV10_at_250_C": {"equation": "Si–H* + HfCp₂Me₂ → Si–Hf(C₅H₅)₂Me* + CH₄", "sort": "exchange of its Me with the face's Si–H", "lengths_at_its_top_Å": {"Si–H, parting": 1.75, "Hf–C, parting": 2.47, "H–C, forming": 1.54, "Hf–Si, forming": 3.18}, "barrier_eV": {"r²SCAN+rVV10": 0.94, "rev-vdW-DF2": 0.87, "optB88-vdW": 0.95, "HSE06-D3(BJ)": 0.87, "ωB97M-V": 1.15, "spread": "0.28 eV (30%)"}, "top_eV": {"r²SCAN+rVV10": 0.42, "rev-vdW-DF2": 0.36, "optB88-vdW": 0.24, "HSE06-D3(BJ)": 0.18, "ωB97M-V": 0.47, "spread": "0.29 eV (69%)"}, "reaction_energy_with_the_by_product_in_the_gas_eV": {"r²SCAN+rVV10": -1.0, "rev-vdW-DF2": -1.02, "optB88-vdW": -1.13, "HSE06-D3(BJ)": -1.33, "ωB97M-V": -1.13, "spread": "0.33 eV (33%)"}, "desorption_barrier_of_the_by_product_eV": {"r²SCAN+rVV10": 0.17, "rev-vdW-DF2": 0.19, "optB88-vdW": 0.26, "HSE06-D3(BJ)": 0.22, "ωB97M-V": 0.21, "spread": "0.09 eV (53%)"}, "vibrations": "calculated", "log10_prefactor_per_second_at_250_C": 11.3}, "log10_rate_of_the_fastest_reaction_per_site_per_second": {"r²SCAN+rVV10": [-8.5, -7.3, -6.5], "rev-vdW-DF2": [-7.8, -6.8, -6.0], "optB88-vdW": [-6.4, -5.6, -5.1], "HSE06-D3(BJ)": [-5.7, -5.0, -4.6], "ωB97M-V": [-9.1, -7.8, -6.9], "spread": [3.4, 2.8, 2.3]}, "other_reactions": [{"equation": "Si–H* + HfCp₂Me₂ → Si–Me* + HfH(C₅H₅)₂Me", "r²SCAN+rVV10": {"top_eV": 0.58, "reaction_energy_with_the_by_product_in_the_gas_eV": -0.15}}, {"equation": "HfCp₂Me₂ → Hf(C₅H₅)₂Me* + Me*, opening one of the face's Si–Si bonds", "r²SCAN+rVV10": {"top_eV": 1.54, "reaction_energy_eV": -0.44}, "notes_on_the_results": {"doubts": ["A path with a saddle 0.38 eV lower was passed over, for its poorer product or its other stages."]}}]}, "SiO₂": {"cell": "1.45 nm², 101 atoms before the gas, 1×1 k-points and 540 eV", "whole_molecule": {"held_by": "no bond or hydrogen bond, going by distances", "shortest_distances_Å": {"its C to the face's H": 2.1}, "bader_charge_of_the_bound_molecule_e": 0.06, "binding_energy_eV": {"r²SCAN+rVV10": -1.2, "rev-vdW-DF2": -1.09, "optB88-vdW": -1.44, "HSE06-D3(BJ)": -1.35, "ωB97M-V": -1.3, "spread": "0.35 eV (29%)"}, "vibrations": "calculated", "desorption": {"log10_prefactor_per_second_at_250_C": 18.1, "log10_rate_constant_per_second": {"r²SCAN+rVV10": [5.3, 7.8, 9.4], "rev-vdW-DF2": [6.6, 8.9, 10.3], "optB88-vdW": [2.4, 5.5, 7.5], "HSE06-D3(BJ)": [3.4, 6.3, 8.2], "ωB97M-V": [4.1, 6.8, 8.6], "spread": [4.2, 3.4, 2.8]}}}, "fastest_reaction_by_r²SCAN+rVV10_at_250_C": {"equation": "O–H* + HfCp₂Me₂ → O–Hf(C₅H₅)₂Me* + CH₄", "doubts": ["Some of these results are doubtful; see the notes after them."], "sort": "exchange of its Me with the face's O–H", "lengths_at_its_top_Å": {"O–H, parting": 1.31, "Hf–C, parting": 2.43, "H–C, forming": 1.32, "Hf–O, forming": 3.58}, "barrier_eV": {"r²SCAN+rVV10": 0.46, "rev-vdW-DF2": 0.36, "optB88-vdW": 0.38, "HSE06-D3(BJ)": 0.51, "ωB97M-V": 0.64, "spread": "0.28 eV (61%)"}, "top_eV": {"r²SCAN+rVV10": -0.74, "rev-vdW-DF2": -0.72, "optB88-vdW": -1.05, "HSE06-D3(BJ)": -0.84, "ωB97M-V": -0.66, "spread": "0.39 eV (53%)"}, "reaction_energy_with_the_by_product_in_the_gas_eV": {"r²SCAN+rVV10": -2.51, "rev-vdW-DF2": -2.42, "optB88-vdW": -2.74, "HSE06-D3(BJ)": -2.58, "ωB97M-V": -2.59, "spread": "0.32 eV (13%)"}, "desorption_barrier_of_the_by_product_eV": {"r²SCAN+rVV10": 0.16, "rev-vdW-DF2": 0.15, "optB88-vdW": 0.22, "HSE06-D3(BJ)": 0.18, "ωB97M-V": 0.18, "spread": "0.07 eV (44%)"}, "vibrations": "calculated", "log10_prefactor_per_second_at_250_C": 12.4, "notes_on_the_results": {"doubts": ["Another proposed path, which might be lower, came to nothing in DFT."]}}, "log10_rate_of_the_fastest_reaction_per_site_per_second": {"r²SCAN+rVV10": [4.1, 4.1, 3.7], "rev-vdW-DF2": [4.1, 4.0, 3.7], "optB88-vdW": [4.1, 4.1, 4.1], "HSE06-D3(BJ)": [4.1, 4.1, 4.0], "ωB97M-V": [4.1, 3.9, 3.3], "spread": [0.0, 0.2, 0.8]}, "other_reactions": [{"equation": "O–H* + HfCp₂Me₂ → O–Hf(C₅H₅)Me₂* + CpH", "doubts": ["Some of these results are doubtful; see the notes after them."], "r²SCAN+rVV10": {"top_eV": 0.36, "reaction_energy_with_the_by_product_in_the_gas_eV": -0.49}, "notes_on_the_results": {"doubts": ["Its saddle is very loose, or another motion's."]}}]}}, "comparison": {"about": "These are calculated steps on ideal slabs, and no forecast of whether or where a film grows, even where the methods agree. A rule that we built on such steps called 22 of 50 published cases of selective deposition rightly (44%), where always saying “no selectivity” gets 25. What follows comes from the same states as the rates above. The precursor's uptake is how often an empty site gains it for at least a second. Where the bound molecule stays that long, every collision is assumed to count, less any that a calculated saddle before that state turns back. Otherwise it's the collisions times the chance of its likeliest reaction that leaves its central atom there. It has a range where a product can fall back or carry that atom off, or where the whole molecule, if it ignored its neighbours, would fill most sites but leaves within a second, as the further step that uses that state up takes a second or no time. Where r²SCAN+rVV10 has a by-product leave within that second, its calculated exit is the further step, and gives no range.", "log10_of_the_precursor's_uptake_on_H-terminated Si_over_that_on_SiO₂": {"r²SCAN+rVV10": [-12.6, -11.3, -10.2], "rev-vdW-DF2": [-11.9, -10.8, -9.7], "optB88-vdW": [-10.5, -9.7, -9.1], "HSE06-D3(BJ)": [-9.8, -9.1, -8.6], "ωB97M-V": [-13.3, -11.7, -10.2], "spread": [3.5, 2.6, 1.6]}, "at_250_C": "By r²SCAN+rVV10, on H-terminated Si the precursor is taken up by reacting (Si–H* + HfCp₂Me₂ → Si–Hf(C₅H₅)₂Me* + CH₄), at about 10^-7 s⁻¹. On SiO₂ the precursor is taken up by reacting (O–H* + HfCp₂Me₂ → O–Hf(C₅H₅)₂Me* + CH₄), at about 10^4 s⁻¹. Its calculated uptake is at least tenfold faster on SiO₂ by all 5 methods."}, "run_times": {"about": "Measured hours of all the calculations that this pair draws on, most of which other records share. A card is a GPU.", "programs": ["dft", "dft", "PET-MAD-S 1.6.0", "simple-dftd3 1.7"], "r²SCAN+rVV10": {"core_hours": 318.87, "card_hours": 0.28}, "rev-vdW-DF2": {"core_hours": 8.11}, "optB88-vdW": {"core_hours": 8.72}, "HSE06-D3(BJ)": {"core_hours": 7.2, "card_hours": 0.12}, "ωB97M-V": {"core_hours": 37.55, "card_hours": 0.28}, "searches, and other runs": {"core_hours": 191.98, "card_hours": 0.15}}}